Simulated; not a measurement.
{"formula": "BaAu3", "space_group": "Pmmm", "property": "plasma frequency and Fermi velocity", "method": {"name": "r²SCAN", "program": "The DFT code and BoltzTraP2 26.3.1", "known_error": "In our tests on 28 metals, its plasma frequencies missed the measured ones by 13% in the median and were mostly too high, most of all in the magnets Fe and FeSn, at 1.7 and 2.6 times the measured."}, "notes": ["BoltzTraP2 interpolated the bands from 777 irreducible k-points. The sums over the Fermi surface are at 300 K, without spin–orbit coupling. The plasma frequency is Drude's, unscreened. All electrons are taken to have one mean free path λ, which isn't calculated. Correlations that make electrons heavier are left out."], "structure": {"cell": {"a": 4.28, "b": 4.833, "c": 5.39}, "sites": [["Ba", "1a", 0, 0, 0], ["Au", "1d", 0.5, 0, 0.5], ["Au", "2t", 0.5, 0.5, 0.2477]], "relaxed_in": "r²SCAN", "starting_structure": "a calculated one from the Alexandria database"}, "values": {"plasma_frequency_eV": 4.75, "rms_fermi_velocity_1e5_m_per_s": 9.93, "resistivity_times_mean_free_path_1e-16_ohm_m2": 22.3, "lowest_plasma_frequency_eV": 2.95, "highest_plasma_frequency_eV": 5.48, "resistivity_times_mean_free_path_along_best_axis_1e-16_ohm_m2": 16.5, "resistivity_times_mean_free_path_along_worst_axis_1e-16_ohm_m2": 50.7}, "ground_state": {"method": "r²SCAN", "program": "dft", "energy_above_hull_meV_per_atom": 40, "magnetic_order": "none"}, "notes_on_the_results": {"notes": ["The plasma frequency is 5.48 eV along b, 5.38 along c and 2.95 along a, with a root mean square of 4.75. On their own k-mesh, these sums have 0.24 states per eV and atom at the Fermi level.", "The resistivity times λ is 16.5 × 10⁻¹⁶ Ω m² along b, 18.4 along c and 50.7 along a, with a harmonic mean of 22.3.", "The remaining notes are on the crystal's structure and ground state.", "Another structure of this formula, one from Alexandria in space group Pnma, lies 10 meV per atom below the crystal."]}, "run_times": {"this_property": ["r²SCAN single point with band energies, 4 runs (4 atoms, 420 k-points): from 20 s (bands at 320 k-points) to 40 s (bands at 300 k-points) on 4 vCPUs (Intel Xeon), summing to 2.1 min.", "r²SCAN single point with band energies (4 atoms, 420 k-points, bands at 777 k-points): 9 s on 16 vCPUs (Intel Xeon).", "BoltzTraP2, band interpolation and Boltzmann transport, 3 runs (4 atoms, 3 bands): from 7 s (128 irreducible k-points) to 10 s (777 irreducible k-points) on 4 vCPUs (Intel Xeon), summing to 24 s.", "Together these used 13 vCPU-minutes."]}}